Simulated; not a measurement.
{"formula": "BiCuPtSe3", "space_group": "P2_12_12_1", "property": "spin–orbit splittings at the band edges", "method": {"name": "r²SCAN with spin–orbit coupling", "program": "dft", "known_error": "In our tests on 11 semiconductors with no atom heavier than tellurium, r²SCAN's split-off energies were typically 5% under the measured ones (in Carrier and Wei, arXiv:cond-mat/0403409), while its gaps are usually too narrow, and its spin splittings have had only one test against measurement (Sakano et al., arXiv:1205.3005)."}, "notes": ["The bands, and so the gap, were made self-consistent with spin–orbit coupling, with no atom moved.", "The ground state's gap with the coupling is from another run, whose band edges were sought in another way.", "Coordinates of k are in the reciprocal axes of the conventional cell.", "The remaining notes are on the crystal's structure and ground state.", "The ground state's band edges weren't searched for again with spin–orbit coupling, so its gap with that may be too wide. The ground state's two gaps alone don't show whether spin–orbit coupling has inverted the bands.", "r²SCAN puts Cu's and Ag's filled d levels too high, so such a compound's gap is typically 0.6 to 1.1 eV too narrow, and can close.", "With spin–orbit coupling a gap in r²SCAN is usually too narrow, unless the bands are inverted, so it needn't be nearer the real one than the gap without."], "caution": "Some of these results are doubtful; see the notes after them.", "structure": {"cell": {"a": 5.094, "b": 8.076, "c": 13.314}, "sites": [["Bi", "4a", 0.1098, 0.1213, 0.138], ["Cu", "4a", 0.0319, 0.1135, 0.4426], ["Pt", "4a", 0.0077, 0.6365, 0.7489], ["Se", "4a", 0.2389, 0.1364, 0.9126], ["Se", "4a", 0.2399, 0.634, 0.9121], ["Se", "4a", 0.2446, 0.3836, 0.7011]], "relaxed_in": "r²SCAN", "starting_structure": "a calculated one from the Open Quantum Materials Database"}, "values": {"r²SCAN_gap_without_the_coupling_eV": 0.46, "r²SCAN_gap_with_the_coupling_eV": 0.29, "valence_top_at": "near k = (0.02, 0, 0)", "conduction_bottom_at": "near k = (0.08, 0, 0)", "valence_spin_splitting_meV": 6, "valence_spin_splitting_coefficient_α_eV_Å": 0.2, "conduction_spin_splitting_meV": 260, "conduction_spin_splitting_coefficient_α_eV_Å": 1.7}, "ground_state": {"method": "r²SCAN", "program": "dft", "energy_above_hull_meV_per_atom": 0, "magnetic_order": "none"}, "notes_on_the_results": {"notes": ["In so narrow a gap the coupling may have inverted the bands, which this calculation doesn't check.", "r²SCAN's gap with the coupling, 0.29 eV, is well under HSE06's with spin–orbit coupling, 0.70, which can make the spin splittings many times too large.", "Without the coupling, neither edge is a threefold level that lies clear of the other bands, so no split-off energy is given.", "Spins at the valence edge: the band's two branches lie 6.4 meV apart. The edge lies 0.026 Å⁻¹ from Γ, where time reversal makes them meet, and 1.3 meV higher than the band there. Near Γ they part by 2αk, with a linear coefficient α of 0.20 eV Å along [0 1 0], 0.13 along [1 0 0], and next to nothing at right angles to both. The edge's offset is partly in a direction with less splitting, and parts the levels only as 0.016 Å⁻¹ would at the largest α. The spins turn the opposite way to k as k goes round the point, in Dresselhaus's pattern. Their component along any one axis makes up at most 68% of their squared length, with each direction of k weighted by its splitting squared. Rashba's pattern makes up 0% of the spins' squared length, with the same weights.", "Spins at the conduction edge: the band's two branches lie 263 meV apart. The edge lies 0.103 Å⁻¹ from Γ, where time reversal makes them meet, and 100 meV lower than the band there. Near Γ they part by 2αk, with a linear coefficient α of 1.66 eV Å along [1 0 0], 0.31 along [0 0 1], and next to nothing at right angles to both. The spins keep mostly to one axis, along [1 0 0]. Their component along it makes up 99% of their squared length, with each direction of k weighted by its splitting squared. Rashba's pattern makes up 0% of the spins' squared length, with the same weights."]}, "run_times": {"this_property": ["r²SCAN+SOC single point with band energies (24 atoms, 30 k-points, with a search for the band edges over many further k-points): 4.0 min on 16 vCPUs (AMD EPYC)."]}}